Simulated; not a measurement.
{"formula": "C3H9N3O3", "space_group": "P-1", "property": "band gap", "method": {"name": "HSE06, without phonons or spin–orbit coupling, but for the values that name the coupling", "program": "dft", "known_error": "In our tests on crystals of molecules or rare-gas atoms, HSE06's gap was 2 to 4.6 eV narrower than our G₀W₀'s and 3.8 narrower than one measured band gap, though 0.3 above one edge of absorption."}, "notes": ["The nitrate ion also absorbs light near 4.1 eV, by an excitation within the ion, which a band gap leaves out (in water at 303 nm: Holliman et al., 2017, Sci. Rep. 7, 11105).", "HSE06's band edges were sought on its k-mesh, at points where the ground state's bands lie at or near their edges, and where its own levels pointed to a narrower gap. So a place that symmetry doesn't fix is usually taken from those bands, and is only rough.", "Coordinates of k are in the reciprocal axes of the conventional cell."], "structure": {"cell": {"a": 6.54, "b": 6.637, "c": 7.943, "alpha": 72.24, "beta": 86.01, "gamma": 82.38}, "sites": [["C", "2i", 0.0382, 0.1616, 0.1956], ["C", "2i", 0.1861, 0.3034, 0.2187], ["C", "2i", 0.2, 0.283, 0.415], ["H", "2i", 0.0062, 0.8627, 0.1901], ["H", "2i", 0.0496, 0.3269, 0.4706], ["H", "2i", 0.1335, 0.4674, 0.1449], ["H", "2i", 0.2065, 0.6146, 0.8194], ["H", "2i", 0.2611, 0.919, 0.2011], ["H", "2i", 0.2649, 0.8649, 0.8251], ["H", "2i", 0.2569, 0.1206, 0.4907], ["H", "2i", 0.3372, 0.2609, 0.1642], ["H", "2i", 0.3067, 0.3894, 0.4294], ["O", "2i", 0.192, 0.3189, 0.8172], ["O", "2i", 0.4428, 0.0728, 0.8026], ["O", "2i", 0.4905, 0.6284, 0.1688], ["N", "2i", 0.1063, 0.9654, 0.1972], ["N", "2i", 0.1595, 0.7675, 0.818], ["N", "2i", 0.3825, 0.255, 0.8172]], "relaxed_in": "r²SCAN+rVV10", "starting_structure": "a measured one from the Crystallography Open Database"}, "values": {"band_gap_eV": 5.63, "gap_type": "indirect", "valence_top_at": "zone-boundary point k = (0.5, 0.5, 0)", "conduction_bottom_at": "near k = (0.2, 0.14, −0.04)", "least_direct_gap_eV": 5.69, "least_direct_gap_at": "near k = (0.3, 0.22, −0.01)", "band_gap_with_spin_orbit_eV": 5.63}, "ground_state": {"method": "r²SCAN+rVV10", "program": "dft", "energy_above_hull_meV_per_atom": 317, "band_gap_eV": 4.13, "magnetic_order": "none"}, "notes_on_the_results": {"notes": ["Spin–orbit coupling doesn't change the gap in r²SCAN on this structure, and so is taken not to change HSE06's.", "The remaining notes are on the crystal's structure and ground state.", "Another structure of this formula, a measured one (COD 2001741) in space group P2_1/c, made of separate C₂H₆O₂N₂ molecules, lies 61 meV per atom below the crystal."]}, "run_times": {"this_property": ["HSE06 single point with band energies (36 atoms, 18 k-points, bands at 8 k-points): 19 s on 16 vCPUs (Intel Xeon).", "r²SCAN single point, 2 runs (36 atoms): 6 s (36 k-points) and 10 s (120 k-points) on 16 vCPUs (Intel Xeon).", "r²SCAN single point with band energies, 3 runs (36 atoms, 36 k-points): from 11 s (bands at 30 k-points) to 16 s (bands at 146 k-points) on 16 vCPUs (Intel Xeon), summing to 39 s.", "r²SCAN+SOC single point with band energies (36 atoms, 36 k-points, with a search for the band edges over many further k-points): 26 s on 16 vCPUs (Intel Xeon).", "Together these used 27 vCPU-minutes.", "Of these, the runs added for a study of the band edges with spin–orbit coupling (methods run: r²SCAN, r²SCAN+SOC) used 22 vCPU-minutes.", "A calculation may also rest on runs that weren't added for it."]}}